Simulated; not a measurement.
{"formula": "AgSnSb", "space_group": "F-43m", "property": "relaxed structure and formation energy", "method": {"name": "r²SCAN+rVV10", "program": "dft"}, "notes": ["A learned potential took the relaxation's first steps, and DFT finished it. No distortion of lower symmetry was looked for, except any that an order of spins or orbitals brings, so the crystal may be unstable against one.", "The values with spin–orbit coupling rest on a further run, with no atom moved. All the others leave it out.", "The hull is built from a list of measured and predicted phases of these elements, in the same method. Most of those were relaxed by a learned potential and then loosely by DFT, which in a few left the potential's cell as it was.", "In our tests the cohesive energies of 22 transition metals missed by 0.4 eV per atom on average, and a compound carries its elements' errors in proportion.", "The states at the Fermi level are averaged over about 0.1 eV.", "The formation energy is relative to fcc Ag, grey Sn and rhombohedral Sb.", "Our list of phases has no other structure of this formula, so none was compared."], "values": {"formation_energy_eV_per_atom": 0.123, "energy_above_hull_meV_per_atom": 132, "cohesive_energy_eV_per_atom": 3.02, "band_gap_eV": 0.0, "states_at_fermi_level_per_eV_per_atom": 0.22, "unenhanced_sommerfeld_coefficient_mJ_per_K2_per_mol_of_atoms": 0.53, "density_g_per_cm3": 7.46, "volume_Å3_per_atom": 25.86, "magnetic_order": "none", "formation_energy_with_spin_orbit_eV_per_atom": 0.126, "band_gap_with_spin_orbit_eV": 0.0, "states_at_fermi_level_with_spin_orbit_per_eV_per_atom": 0.24, "dimensions_of_bonding": 3, "is_polar": false, "nearest_neighbours_Å": {"Ag–Sb": 2.93, "Ag–Sn": 2.93}, "neighbours": {"Ag": "4 Sn at 2.93 Å and 4 Sb at 2.93 Å", "Sn": "4 Ag at 2.93 Å and 6 Sb at 3.39 Å", "Sb": "4 Ag at 2.93 Å and 6 Sn at 3.39 Å"}, "lowest_mixture_of_other_formulas": [{"formula": "SnSb", "space_group": "C2/m", "share_of_atoms": 0.667, "formation_energy_eV_per_atom": -0.014, "structure_is_by_analogy": true}, {"formula": "Ag", "share_of_atoms": 0.333}], "energy_above_that_mixture_meV_per_atom": 132}, "structure": {"cell": {"a": 6.77}, "sites": [["Ag", "4a", 0, 0, 0], ["Sn", "4c", 0.25, 0.25, 0.25], ["Sb", "4d", 0.75, 0.75, 0.75]], "relaxed_in": "r²SCAN+rVV10", "before_relaxation": {"source": "a calculated one from the Alexandria database", "space_group": "F-43m", "cell": {"a": 6.856}, "sites": [["Ag", "4a", 0, 0, 0], ["Sn", "4c", 0.25, 0.25, 0.25], ["Sb", "4d", 0.75, 0.75, 0.75]]}}, "notes_on_the_results": {"notes": ["No lower state came from starting with parallel spins.", "It has no gap, as the valence and conduction bands overlap, by at least 0.24 eV.", "With spin–orbit coupling it has no gap, as the valence and conduction bands overlap by at least 0.22 eV. Without it there is none, as they overlap by at least 0.24 eV. The two overlaps come from different k-points, so a change in them needn't all be the coupling's."], "on_the_method": {"known_error": "On compounds with a large volume per atom in our tests, it missed measured formation enthalpies by 0.06 eV per atom and volumes by 1.7% on average. Its competing phases and elements may have used any of our builds. Put on one zero, their energies agreed within 0.13 meV per atom in nine of ten, but about one magnetic run in fifty ended in another state."}}, "run_times": {"relaxation_and_ground_state": ["The learned potential PET-MAD, first guess at the structure, which DFT may not use (3 atoms): 13 s on 4 vCPUs (AMD EPYC).", "r²SCAN+rVV10 single point, 4 runs (3 atoms): from 5 s (432 k-points, light settings) to 7 s (432 k-points, spin-polarised, light settings) on 4 vCPUs (AMD EPYC), summing to 24 s.", "r²SCAN+rVV10 relaxation, 3 runs (3 atoms): from 8 s (6×6×6 k-mesh, 4 steps) to 14 s (14×14×14 k-mesh, 4 steps) on 4 vCPUs (AMD EPYC), summing to 30 s.", "r²SCAN+rVV10 single point with band energies, 4 runs (3 atoms, 8×8×8 k-mesh): from 7 s (bands at 56 k-points) to 12 s (bands at 299 k-points) on 4 vCPUs (AMD EPYC), summing to 35 s.", "r²SCAN+rVV10 single point with density of states (3 atoms, 12×12×12 k-mesh): 11 s on 4 vCPUs (AMD EPYC).", "r²SCAN+rVV10+SOC single point with density of states (3 atoms, 12×12×12 k-mesh): 13 s on 16 vCPUs (AMD EPYC).", "r²SCAN+rVV10+SOC single point with band energies (3 atoms, 12×12×12 k-mesh, bands at 11 k-points): 5 s on 16 vCPUs (Intel Xeon).", "Together these used 12 vCPU-minutes."]}}